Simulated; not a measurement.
{"formula": "Sc6Ge2SbSe3", "space_group": "C2/m", "property": "optical response and colour of a metal", "method": {"name": "r²SCAN", "program": "dft", "known_error": "In our tests on 21 metals, its reflectance near 633 nm missed the measured one by 4 percentage points in the median, but by 19 to 28 in copper, TiN and AuAl₂, and in an earlier test by 38 in VN."}, "notes": ["The spectrum is that of independent particles, without local fields or spin–orbit coupling. The free electrons' damping isn't calculated, but taken as 0.1 eV. The transitions between bands are smeared by 0.1 eV, and their lifetimes, which would smooth peaks and dips, are left out.", "A reflectance is a flat surface's at normal incidence, and the colour is that of its mirror reflection in daylight. They and ε are means over polarisations. The film is free-standing and has that mean ε, and the sunlight is AM1.5G. The sphere is far smaller than the wavelength, and a value for a range is a mean over photon energy.", "The lowest plasmon is taken as the first energy at which ε₁ rises through zero with an ε₂ under 2, or under 5 if that zero is sharp. The strongest peak of energy loss can lie far higher. Over 8 eV ε₁ often grazes zero, so the plasmon can be many eV wide, and another zero could have counted. Its energy hasn't been tested against measurement."], "structure": {"cell": {"a": 17.185, "b": 3.926, "c": 7.911, "beta": 103.54}, "sites": [["Sc", "4i", 0.1711, 0, 0.5761], ["Sc", "4i", 0.1712, 0, 0.1008], ["Sc", "4i", 0.4938, 0, 0.7381], ["Ge", "4i", 0.3328, 0, 0.6649], ["Sb", "2a", 0, 0, 0], ["Se", "2c", 0, 0, 0.5], ["Se", "4i", 0.3352, 0, 0.1664]], "relaxed_in": "r²SCAN", "starting_structure": "a calculated one from the Alexandria database"}, "values": {"unscreened_plasma_energy_of_free_electrons_eV": 3.11, "least_unscreened_plasma_energy_over_polarisations_eV": 2.94, "polarisation_of_plasmon_and_onset": "in the direction in which the crystal conducts best", "lowest_plasmon_eV": 17.13, "interband_onset_eV": 0.54, "reflectance_percent": {"450 nm": 39, "550 nm": 39, "633 nm": 44, "650 nm": 44}, "permittivity_at_633_nm": {"ε1": 5.0, "ε2": 14}, "interband_ε2": {"0.5 eV": 1.2, "0.75 eV": 4.0, "1 eV": 9.2, "1.25 eV": 12, "1.5 eV": 14, "2 eV": 14, "3 eV": 10, "5 eV": 8.1}, "colour_CIELAB": {"L*": 69, "a*": 3, "b*": 2, "C*": 3}, "sunlight_absorbed_by_an_opaque_piece_percent": 58, "daylight_through_a_10_nm_film_percent": 36, "width_of_hyperbolic_range_eV": 0.0, "absorption_of_a_small_sphere_in_water_um2_per_um3": {"400 to 700 nm": 16, "700 to 1350 nm": 5.1}, "mean_interband_ε2_from_800_to_2500_nm": 8.5}, "ground_state": {"method": "r²SCAN", "program": "dft", "energy_above_hull_meV_per_atom": 18, "magnetic_order": "none"}, "notes_on_the_results": {"notes": ["The free electrons' plasma energy is 3.11 eV (3.3 along b, 3.1 at 39° from c and 2.9 at 26° from a). The plasmon is given for light polarised in the direction in which the crystal conducts best. That polarisation's ε₁ first rises through zero at 0.68 eV, but with an ε₂ of 6.9 that is too damped to count as a plasmon. The lowest zero that is sharp, or has little loss, is the plasmon at 17.13 eV.", "Up to 8 eV, the mean ε₂ of the transitions between bands has a local peak of 15 at 1.7 eV. For light polarised in the direction in which the crystal conducts best, the ε₂ of the transitions between bands first reaches 1 at 0.54 eV. A clear window, in which it stays under 1 just above the plasmon, is looked for only where the plasmon lies under 5 eV.", "At 633 nm, depending on the polarisation, the reflectance runs from 42 to 45%, a contrast of 3 points.", "Between 0.5 and 5 eV, a small sphere of it in water absorbs with its most prominent peak at 0.65 eV, where its cross-section for each volume is 12 μm² per μm³ and ε is −4.5 + 4.4i for the polarisation that absorbs most. By 5 eV that cross-section has risen further, to 46. The sphere's plasmon needs ε₁ near −3.5 and a small ε₂.", "From 5.58 eV to 6.40 eV, ε₁ is negative for one polarisation and positive for another, and that is the widest of several such stretches. But to count as hyperbolic it has to be larger in size than ε₂ in both, and no such range is 0.05 eV wide. Within that stretch it comes nearest at 5.87 eV, where ε is −0.82 + 7.5i at 49° from a and 0.77 + 7.0i at 35° from c."]}, "run_times": {"this_property": ["r²SCAN single point with independent-particle optics (12 atoms, 270 k-points, 184 bands, k·p interpolation between the k-points): 78 s on 16 vCPUs (AMD EPYC)."]}}